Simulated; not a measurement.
{"formula": "KF5", "space_group": "P-1", "property": "band gap", "method": {"name": "HSE06, without phonons or spin–orbit coupling, but for the values that name the coupling", "program": "dft", "known_error": "In our tests on ten ionic halides to which it gave 4 to 6 eV, HSE06 was 1.1 to 2.6 eV narrower than the measured band gap."}, "notes": ["Coordinates of k are in the reciprocal axes of the conventional cell.", "The remaining notes are on the crystal's structure and ground state.", "DFT overbinds the F₃⁻ ion. In our test of the free ion, F⁻ and F₂ bind by 1.03 eV in CCSD(T), but by 1.76 in r²SCAN and 1.24 in HSE06. So a crystal that holds it can seem more stable than it is, by about that difference for each ion. In our tests on three salts of Br₃⁻ and I₃⁻, which are measured from the solid halogens, r²SCAN and HSE06 differed by under 0.1 eV, against 0.6 to 0.7 for those of F₃⁻."], "values": {"band_gap_eV": 4.14, "gap_type": "direct", "valence_top_at": "zone-boundary point k = (0, 0.5, −0.5)", "conduction_bottom_at": "zone-boundary point k = (0, 0.5, −0.5)", "least_direct_gap_eV": 4.14, "band_gap_with_spin_orbit_eV": 4.14}, "structure": {"cell": {"a": 5.546, "b": 5.828, "c": 6.36, "alpha": 91.47, "beta": 97.33, "gamma": 112.06}, "sites": [["K", "2i", 0.207, 0.3014, 0.2379], ["F", "2i", 0.0297, 0.2631, 0.7996], ["F", "2i", 0.2182, 0.8423, 0.0702], ["F", "2i", 0.2852, 0.7399, 0.6183], ["F", "2i", 0.2871, 0.9915, 0.6182], ["F", "2i", 0.3057, 0.3739, 0.6547]], "relaxed_in": "r²SCAN", "starting_structure": "a calculated one from the Materials Project"}, "ground_state": {"method": "r²SCAN", "program": "dft", "energy_above_hull_meV_per_atom": 32, "band_gap_eV": 2.68, "magnetic_order": "none"}, "notes_on_the_results": {"notes": ["The conduction bands are as low at the zone-boundary point k = (−0.5, 0.5, 0.5), to within 0.01 eV.", "Spin–orbit coupling doesn't change the gap in r²SCAN on this structure, and so is taken not to change HSE06's.", "The remaining notes are on the crystal's structure and ground state.", "The crystal's relaxation began in space group I4_1/a with 12 atoms in the primitive cell, and didn't keep that symmetry."]}, "run_times": {"this_property": ["HSE06 single point with band energies (12 atoms, 48 k-points, bands at 8 k-points): 37 s on 16 vCPUs (Intel Xeon).", "r²SCAN+SOC single point with band energies (12 atoms, 48 k-points, with a search for the band edges over many further k-points): 33 s on 4 vCPUs (Intel Xeon).", "Together these used 12 vCPU-minutes."]}}